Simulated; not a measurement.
{"formula": "C9H8N12O8", "space_group": "P-1", "property": "electric field gradients and quadrupole couplings", "method": {"name": "r²SCAN+rVV10", "program": "dft", "known_error": "In our tests on 74 crystals, 83 quadrupole couplings of various elements lay typically 10% from the measured ones, and within 25% four times in five, though small ones can be far off."}, "notes": ["The gradients are for atoms at rest. Vzz is the tensor's principal value of largest size. A coupling is the size of eQVzz/h, for the isotope's tabulated quadrupole moment Q (Stone, IAEA, INDC(NDS)-0833, 2021). A site's number counts its element's sites in the structure's order.", "Our tests had no ²H, and no ¹⁴N in a molecule. Where water or a CH₃, NH₃ or NH₄ group turns, a measured coupling is an average, and can be far smaller.", "The remaining notes are on the crystal's structure and ground state.", "In a crystal of molecules, the gap in r²SCAN+rVV10 was typically 35 to 45% narrower than by G₀W₀ in our tests."], "caution": "Some of these results are doubtful; see the notes after them.", "values": {"sites": {"C1": {"Vzz_1e21_V_per_m2": -2.49, "asymmetry": 0.75}, "C2": {"Vzz_1e21_V_per_m2": -2.72, "asymmetry": 0.71}, "C3": {"Vzz_1e21_V_per_m2": 1.36, "asymmetry": 0.09}, "C4": {"Vzz_1e21_V_per_m2": 3.78, "asymmetry": 0.38}, "C5": {"Vzz_1e21_V_per_m2": 3.63, "asymmetry": 0.33}, "C6": {"Vzz_1e21_V_per_m2": 2.79, "asymmetry": 0.16}, "C7": {"Vzz_1e21_V_per_m2": -2.51, "asymmetry": 0.83}, "C8": {"Vzz_1e21_V_per_m2": 2.4, "asymmetry": 0.4}, "C9": {"Vzz_1e21_V_per_m2": 1.57, "asymmetry": 0.84}, "H1": {"Vzz_1e21_V_per_m2": 2.68, "asymmetry": 0.05, "isotope": "2H", "quadrupole_coupling_size_MHz": 0.185, "highest_NQR_line_MHz": 0.141}, "H2": {"Vzz_1e21_V_per_m2": 3.62, "asymmetry": 0.17, "isotope": "2H", "quadrupole_coupling_size_MHz": 0.25, "highest_NQR_line_MHz": 0.198}, "H3": {"Vzz_1e21_V_per_m2": 2.86, "asymmetry": 0.21, "isotope": "2H", "quadrupole_coupling_size_MHz": 0.198, "highest_NQR_line_MHz": 0.159}, "H4": {"Vzz_1e21_V_per_m2": 2.68, "asymmetry": 0.04, "isotope": "2H", "quadrupole_coupling_size_MHz": 0.185, "highest_NQR_line_MHz": 0.141}, "H5": {"Vzz_1e21_V_per_m2": 2.34, "asymmetry": 0.32, "isotope": "2H", "quadrupole_coupling_size_MHz": 0.162, "highest_NQR_line_MHz": 0.134}, "H6": {"Vzz_1e21_V_per_m2": 3.26, "asymmetry": 0.19, "isotope": "2H", "quadrupole_coupling_size_MHz": 0.226, "highest_NQR_line_MHz": 0.18}, "H7": {"Vzz_1e21_V_per_m2": 2.74, "asymmetry": 0.09, "isotope": "2H", "quadrupole_coupling_size_MHz": 0.189, "highest_NQR_line_MHz": 0.146}, "H8": {"Vzz_1e21_V_per_m2": 3.3, "asymmetry": 0.17, "isotope": "2H", "quadrupole_coupling_size_MHz": 0.228, "highest_NQR_line_MHz": 0.181}, "O1": {"Vzz_1e21_V_per_m2": -22.4, "asymmetry": 0.65, "isotope": "17O", "quadrupole_coupling_size_MHz": 13.8, "highest_NQR_line_MHz": 3.88}, "O2": {"Vzz_1e21_V_per_m2": -22.8, "asymmetry": 0.61, "isotope": "17O", "quadrupole_coupling_size_MHz": 14.1, "highest_NQR_line_MHz": 3.98}, "O3": {"Vzz_1e21_V_per_m2": -22.7, "asymmetry": 0.54, "isotope": "17O", "quadrupole_coupling_size_MHz": 14.0, "highest_NQR_line_MHz": 4.0}, "O4": {"Vzz_1e21_V_per_m2": -22.2, "asymmetry": 0.67, "isotope": "17O", "quadrupole_coupling_size_MHz": 13.7, "highest_NQR_line_MHz": 3.83}, "O5": {"Vzz_1e21_V_per_m2": -21.2, "asymmetry": 0.75, "isotope": "17O", "quadrupole_coupling_size_MHz": 13.2, "highest_NQR_line_MHz": 3.63}, "O6": {"Vzz_1e21_V_per_m2": -22.6, "asymmetry": 0.6, "isotope": "17O", "quadrupole_coupling_size_MHz": 14.0, "highest_NQR_line_MHz": 3.95}, "O7": {"Vzz_1e21_V_per_m2": -21.8, "asymmetry": 0.64, "isotope": "17O", "quadrupole_coupling_size_MHz": 13.5, "highest_NQR_line_MHz": 3.8}, "O8": {"Vzz_1e21_V_per_m2": -22.0, "asymmetry": 0.62, "isotope": "17O", "quadrupole_coupling_size_MHz": 13.6, "highest_NQR_line_MHz": 3.85}, "N1": {"Vzz_1e21_V_per_m2": -1.73, "asymmetry": 0.4, "Vzz_axis": "at 61° to its shortest bond (to O)", "isotope": "14N", "quadrupole_coupling_size_MHz": 0.856, "highest_NQR_line_MHz": 0.727}, "N2": {"Vzz_1e21_V_per_m2": -1.55, "asymmetry": 0.28, "Vzz_axis": "at 62° to its shortest bond (to O)", "isotope": "14N", "quadrupole_coupling_size_MHz": 0.764, "highest_NQR_line_MHz": 0.627}, "N3": {"Vzz_1e21_V_per_m2": -8.87, "asymmetry": 0.27, "Vzz_axis": "at 41° to its shortest bond (to C)", "isotope": "14N", "quadrupole_coupling_size_MHz": 4.38, "highest_NQR_line_MHz": 3.58}, "N4": {"Vzz_1e21_V_per_m2": -8.43, "asymmetry": 0.28, "Vzz_axis": "at 62° to its shortest bond (to N)", "isotope": "14N", "quadrupole_coupling_size_MHz": 4.16, "highest_NQR_line_MHz": 3.42}, "N5": {"Vzz_1e21_V_per_m2": -7.48, "asymmetry": 0.45, "Vzz_axis": "at 87° to the line to its nearest atom, an H", "isotope": "14N", "quadrupole_coupling_size_MHz": 3.7, "highest_NQR_line_MHz": 3.19}, "N6": {"Vzz_1e21_V_per_m2": -2.04, "asymmetry": 0.22, "Vzz_axis": "at 60° to its shortest bond (to O)", "isotope": "14N", "quadrupole_coupling_size_MHz": 1.01, "highest_NQR_line_MHz": 0.812}, "N7": {"Vzz_1e21_V_per_m2": -8.3, "asymmetry": 0.62, "Vzz_axis": "at 54° to its shortest bond (to N)", "isotope": "14N", "quadrupole_coupling_size_MHz": 4.1, "highest_NQR_line_MHz": 3.71}, "N8": {"Vzz_1e21_V_per_m2": -8.61, "asymmetry": 0.55, "Vzz_axis": "at 56° to its shortest bond (to N)", "isotope": "14N", "quadrupole_coupling_size_MHz": 4.25, "highest_NQR_line_MHz": 3.78}, "N9": {"Vzz_1e21_V_per_m2": -8.85, "asymmetry": 0.65, "Vzz_axis": "at 87° to the line to its nearest atom, an H", "isotope": "14N", "quadrupole_coupling_size_MHz": 4.38, "highest_NQR_line_MHz": 4.0}, "N10": {"Vzz_1e21_V_per_m2": -7.52, "asymmetry": 0.44, "Vzz_axis": "at 89° to the line to its nearest atom, an H", "isotope": "14N", "quadrupole_coupling_size_MHz": 3.72, "highest_NQR_line_MHz": 3.2}, "N11": {"Vzz_1e21_V_per_m2": -1.94, "asymmetry": 0.17, "Vzz_axis": "at 62° to its shortest bond (to O)", "isotope": "14N", "quadrupole_coupling_size_MHz": 0.96, "highest_NQR_line_MHz": 0.762}, "N12": {"Vzz_1e21_V_per_m2": -11.5, "asymmetry": 0.14, "Vzz_axis": "at 44° to its shortest bond (to C)", "isotope": "14N", "quadrupole_coupling_size_MHz": 5.69, "highest_NQR_line_MHz": 4.47}}}, "structure": {"cell": {"a": 7.971, "b": 8.189, "c": 13.581, "alpha": 90.01, "beta": 103.09, "gamma": 118.91}, "sites": [["C", "2i", 0.0488, 0.3784, 0.1452], ["C", "2i", 0.0693, 0.7714, 0.0246], ["C", "2i", 0.0667, 0.0512, 0.3774], ["C", "2i", 0.1018, 0.6983, 0.9436], ["C", "2i", 0.1041, 0.2234, 0.9824], ["C", "2i", 0.2316, 0.3839, 0.158], ["C", "2i", 0.2499, 0.3031, 0.0729], ["C", "2i", 0.3528, 0.7343, 0.5908], ["C", "2i", 0.3838, 0.4472, 0.2545], ["H", "2i", 0.129, 0.1668, 0.9184], ["H", "2i", 0.1663, 0.5503, 0.4636], ["H", "2i", 0.1779, 0.7692, 0.4682], ["H", "2i", 0.2425, 0.7049, 0.9488], ["H", "2i", 0.3575, 0.4849, 0.5832], ["H", "2i", 0.3938, 0.9984, 0.6106], ["H", "2i", 0.424, 0.5748, 0.3011], ["H", "2i", 0.4575, 0.0558, 0.2945], ["O", "2i", 0.1281, 0.9916, 0.7825], ["O", "2i", 0.1412, 0.2371, 0.715], ["O", "2i", 0.1664, 0.6387, 0.7626], ["O", "2i", 0.1403, 0.5837, 0.2885], ["O", "2i", 0.2046, 0.9357, 0.1854], ["O", "2i", 0.3592, 0.8116, 0.1316], ["O", "2i", 0.4106, 0.5315, 0.9024], ["O", "2i", 0.4327, 0.1718, 0.0398], ["N", "2i", 0.0036, 0.4457, 0.2305], ["N", "2i", 0.0785, 0.0679, 0.7132], ["N", "2i", 0.118, 0.2296, 0.4012], ["N", "2i", 0.1622, 0.9897, 0.4466], ["N", "2i", 0.2151, 0.676, 0.5031], ["N", "2i", 0.2229, 0.8447, 0.1206], ["N", "2i", 0.2521, 0.2796, 0.49], ["N", "2i", 0.2795, 0.1367, 0.5173], ["N", "2i", 0.4108, 0.611, 0.6287], ["N", "2i", 0.4339, 0.9044, 0.6398], ["N", "2i", 0.4398, 0.3149, 0.072], ["N", "2i", 0.4556, 0.3384, 0.2815]], "relaxed_in": "r²SCAN+rVV10", "starting_structure": "a measured one from the Crystallography Open Database"}, "ground_state": {"method": "r²SCAN+rVV10", "program": "dft", "energy_above_hull_meV_per_atom": 575, "magnetic_order": "none"}, "notes_on_the_results": {"notes": ["By Löwdin's projections, N12's p orbital along the axis of Vzz holds 1.59 electrons, and the two across it 1.07 each on average; N3's p orbital along the axis of Vzz holds 1.55 electrons, and the two across it 1.10 each on average; N9's p orbital along the axis of Vzz holds 1.57 electrons, and the two across it 1.18 each on average. These counts move charge from anions to cations, so they compare only between sites with like neighbours, and to about 0.03 electron. In our tests such counts followed large changes of a gradient, but not always those of about 10%.", "Where the asymmetry is near 1, Vzz's sign and axis say little.", "The remaining notes are on the crystal's structure and ground state.", "Its volume ends 5% smaller than in the measured structure from which it began. The calculation leaves out thermal and zero-point expansion."]}, "run_times": {"this_property": ["r²SCAN+rVV10 single point with electric field gradients (74 atoms, 60 k-points): 55 s on 16 vCPUs (Intel Xeon).", "r²SCAN+rVV10 single point (74 atoms, 60 k-points): 2.0 min on 16 vCPUs (Intel Xeon).", "Together these used 47 vCPU-minutes."]}}